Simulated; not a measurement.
{"formula": "La2Mg4RhIr", "space_group": "Amm2", "property": "surface energy and work function", "of": {"face": "(1 0 0)", "terminations": ["half a plane of Mg, with Mg at 0.93 Å and LaIr at 2.54 Å beneath it as cut", "half a plane of Mg, with LaRh at 1.62 Å beneath it as cut"]}, "method": {"name": "r²SCAN on a slab", "program": "dft", "known_error": "In our r²SCAN tests, work functions were 0.2 eV too low on average and up to 0.7 (37 faces of 16 crystals), and five elements' mean surface energies within 21% of measurement; compounds' are untested."}, "notes": ["The surface stress is rough: in our test on one face of a metal, it went from 0.8 to 1.9 N/m with the mesh and the thickness.", "The cut leaves half of one plane on each side, and a face that ends in a whole plane can have very different values.", "The cut breaks 20.4 La–Mg (3.35 to 3.50 Å), 9.1 Mg–Mg (2.99 to 3.40 Å), 9.1 Mg–Rh (2.74 to 2.87 Å) and 2.3 Mg–Ir (2.81 Å) bonds per nm², for the two new faces together.", "The slab's two sides differ, so its energy and stress are their means, and any pair of numbers is in the order of the terminations.", "The slab is bare and stoichiometric. A learned potential (PET-OMat) chose its cut and starting positions, from which r²SCAN relaxed it, with its middle held. A reconstruction may have been missed, and no other thickness was tried.", "The values leave out spin–orbit coupling."], "structure": {"cell": {"a": 8.328, "b": 4.288, "c": 10.283}, "sites": [["La", "2a", 0, 0, 0], ["La", "2b", 0.5, 0, 0.1169], ["Mg", "4c", 0.1947, 0, 0.7148], ["Mg", "4c", 0.3063, 0, 0.3966], ["Rh", "2a", 0, 0, 0.2681], ["Ir", "2b", 0.5, 0, 0.8313]], "relaxed_in": "r²SCAN", "starting_structure": "a calculated one from the Open Quantum Materials Database", "slab": {"atoms": 32, "thickness_A": 16.7, "surface_cell": {"a": 4.29, "b": 10.28, "gamma": 90.0}}}, "values": {"mean_surface_energy_J_per_m2": 0.97, "work_function_eV": [3.27, 3.24], "mean_tensile_surface_stress_averaged_over_directions_N_per_m": 0.9, "outer_atoms_move_out_from_slab_middle_A": [{"Mg": -0.17}, {"Mg": -0.07}]}, "ground_state": {"method": "r²SCAN", "program": "dft", "energy_above_hull_meV_per_atom": 5, "magnetic_order": "none"}, "notes_on_the_results": {"notes": ["Another cut of this face gives 0.9 J/m², as the mean of its two sides."]}, "run_times": {"this_property": ["The learned potential PET-OMat, first guess at the structure, which DFT may not use (8 atoms): 12 s on 4 vCPUs (Intel Xeon).", "The learned potential PET-OMat, screening and relaxations of candidate slabs, 3 runs (at most 112 atoms): from 27 s (1 face) to 3.0 min (13 faces) on 16 vCPUs, summing to 4.0 min.", "r²SCAN relaxation in a fixed cell, 5 runs (cell with vacuum): from 48 s (16 atoms, 81 k-points, 5 steps) to 4.5 min (32 atoms, 36 k-points, 10 steps) on 16 vCPUs, summing to 11 min.", "r²SCAN single point, 10 runs: from 27 s (8 atoms, 1,352 k-points) to 3.6 min (48 atoms, 52 k-points, cell with vacuum) on 16 vCPUs, summing to 15 min.", "Together these used 8.0 vCPU-hours.", "These runs were for 5 cuts of its faces together."]}}